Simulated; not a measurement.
{"formula": "ZnMnO3", "space_group": "Pnma", "property": "a calculation that gave no result", "of": {"calculation": "magnetocrystalline anisotropy", "settings": {"functional": "r2SCAN", "self-consistent": false}}, "method": {"name": "magnetocrystalline anisotropy, for the crystal as relaxed in r²SCAN+U (U = 1.7 eV on Mn)", "program": "dft"}, "notes": ["The remaining notes are on the crystal's structure and ground state.", "In our tests on oxides, the gap in r²SCAN with a U missed measured ones by 0.5 eV on average, and was about as often too wide as too narrow.", "r²SCAN+U can choose the wrong magnetic order, or give one to a crystal that really has none."], "structure": {"cell": {"a": 5.081, "b": 7.271, "c": 4.986}, "sites": [["Zn", "4c", 0.0453, 0.25, 0.4936], ["Mn", "4a", 0, 0, 0], ["O", "4c", 0.4402, 0.25, 0.6175], ["O", "8d", 0.1884, 0.562, 0.684]], "relaxed_in": "r²SCAN+U (U = 1.7 eV on Mn)", "starting_structure": "a calculated one from the Materials Project"}, "ground_state": {"method": "r²SCAN+U", "program": "dft", "energy_above_hull_meV_per_atom": 95, "magnetic_order": "antiferromagnetic"}, "notes_on_the_results": {"notes": ["The anisotropy is not settled, since the spins' response to spin–orbit coupling comes out unstable. An unstable response may be the method's fault, or the calculated collinear order may be no minimum.", "The remaining notes are on the crystal's structure and ground state.", "Another structure of this formula, one from the Materials Project in space group R-3, lies 88 meV per atom below the crystal."]}, "run_times": {"this_calculation": ["r²SCAN single point with force-theorem magnetic anisotropy, stopped by an error, 3 runs (20 atoms, 64 k-points, spin-polarised): 46 s to 1.7 min each on 16 vCPUs (Intel Xeon), summing to 3.4 min."]}}